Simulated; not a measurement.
{"compound": "W(C8H10NO)2O2", "formula": "C16H20N2O4W", "g_per_mol": 488.2, "ligands_with_charges_guessed_from_their_bond_lengths": {"C8H10NO": "CC(C)([O-])c1ccccn1, bound by 1 N and 1 O", "O": "[O-2], bound by 1 O"}, "crystal": "The start is a measured structure (at 193 K, Herrmann W. A. et al., 1999, New Journal of Chemistry; COD 7051397). As it's used here, it's in Pbca and is made of molecules, with 8 C16H20N2O4W in a primitive cell.", "method": "Plane-wave PAW DFT in VASP 6.6.1, at 520 eV, without spin–orbit coupling. rev-vdW-DF2 relaxed the crystal, with its cell and in its starting symmetry unless a mode at Γ proved clearly unstable, and the free molecule. r²SCAN-D4, r²SCAN+rVV10 and, in all but the dearest crystals, PBE0-D4 are single points on those structures. The compound is taken to stay this crystal and to evaporate whole: melting, other crystal forms, the loss of a ligand and decomposition weren't calculated, so a value doesn't show that it can be sublimed. Each molecule is in a cube that keeps it over 9 Å from its images, with a dipole correction. The crystal's k-mesh is 1×1×1 for its energies, in a primitive cell of 14.4×14.6×16.7 Å, and repeats over at least 10.5 Å for its relaxation. PBE0's exact exchange is cut off at 7 Å in both phases. No larger or smaller molecule was tried in the vapour. Its vibrations weren't calculated, so it has no vapour pressure, and the crystal's stability is untested.", "known_errors": ["In a check against measurements, rev-vdW-DF2 met our marks for enthalpies and temperatures, but missed our mark for changes between like compounds. They're mostly halides, carbonyls, cyclopentadienyls and β-diketonates, with no amide or alkoxide. Some vibrations, single points and gases' shapes were redone after its first scores.", "On 69 measured crystals the enthalpy's mean error was 13% in rev-vdW-DF2, 13% in r²SCAN-D4, 19% in r²SCAN+rVV10 and 11% in PBE0-D4, with biases of +8%, +3%, +17% and +3%. Part of that is the measurements', as two of one compound differ by 13% on average, in the 39 that have several. In rev-vdW-DF2 the change between 92 like pairs was off by 14 kJ/mol (81% of its mean size), with the right sign in 40 of the 53 changes of 10 kJ/mol or more.", "On 29, the kelvins at which a measured pressure is reached were off by 8%, 12%, 8% and 12%, in that order of methods, and the pressures by a mean 1.0, 1.6, 1.0 and 1.7 powers of ten. For the 16 metal-organics, hypothetical packings included, log10 of the calculated pressure over the measured one averaged +1.2, +1.9, +0.1 and +2.4, and 9 M(acac)3's entropies of sublimation were 12 to 20% too high, which r²SCAN+rVV10's high enthalpies offset.", "Hypothetical packings were off by 24% in 25 enthalpies and 15% in 6 temperatures, in rev-vdW-DF2. The worst temperature, ZrBr4's, was off by -44%.", "A second DFT program, our DFT code, repeated 44 early crystals' static energies on the same structures. It differed by a mean 1.5% in r²SCAN+rVV10, but was always lower in rev-vdW-DF2: by 4 to 7% for compounds with carbon, and by up to 18% for halides.", "In small crystals, 680 eV (six tested) or finer grids (five) moved the static energies by 0.6% at most. Another 3 Å on the least vacuum and the mesh's least repeat (eleven) moved them by up to 0.3%, or 2% in SbI3. A larger cell for the vibrations moved six crystals' entropies by up to 1.6%, and their lowest optical modes by up to 7%, but in 39 whose first cell had forces of over 0.04 eV/Å it moved the entropy by up to 6%, and in 17 of those a low mode by 10 to 58%. ", "For a random 30 early molecules of over 35 atoms, a longer search of the gas's shapes, from another seed, gained at most 0.6 kJ/mol (0.3% of the static energy). "], "spin": {"net_unpaired_electrons": "0", "about": "No other spin of the crystal's own molecule was calculated."}, "sublimation": [{"change": "W(C8H10NO)2O2, crystal → W(C8H10NO)2O2, gas", "static_energy_kJ_per_mol": {"rev-vdW-DF2": 173.8, "r²SCAN-D4": 170.6, "r²SCAN+rVV10": 183.7, "PBE0-D4": 171.2, "range": "13.1 kJ/mol, 7% of their mean size"}, "enthalpy_at_298_K_kJ_per_mol_guessed_as_2RT_less": {"rev-vdW-DF2": 168.9, "r²SCAN-D4": 165.7, "r²SCAN+rVV10": 178.8, "PBE0-D4": 166.2, "range": "13.1 kJ/mol, 8% of their mean size"}}], "parts_of_the_first_static_energy_kJ_per_mol": {"parting_the_rigid_molecules_in_rev-vdW-DF2": 184.9, "their_relaxing_in_the_gas_in_rev-vdW-DF2": -11.1, "the_D4_term_of_r²SCAN-D4": 75.3, "the_D4_term_of_PBE0-D4": 125.5}, "in_rev-vdW-DF2": {"mean_bonds_Å": {"measured": {"W–O": 1.831, "W–N": 2.351}, "relaxed_crystal": {"W–O": 1.854, "W–N": 2.353}, "gas": {"W–O": 1.855, "W–N": 2.383}}, "crystal": {"density_g_per_cm3": 1.853, "short_contacts_between_molecules_Å": {"O···H": 2.31, "H···H": 2.11, "C···H": 2.73, "W···C": 4.06}, "space_group": "Pbca", "hall_symbol": "-P 2ac 2ab", "cell_Å_and_degrees": [14.387, 16.658, 14.604, 90.0, 90.0, 90.0], "fractional_sites": "W 0.5991 0.6600 0.4161; O 0.5962 0.7651 0.3987; O 0.5116 0.6185 0.3469; O 0.7108 0.6442 0.3428; O 0.5314 0.6487 0.5305; N 0.6541 0.5300 0.4449; N 0.7046 0.6771 0.5385; C 0.7387 0.3818 0.4674; C 0.8098 0.7105 0.6926; C 0.6661 0.4051 0.5248; C 0.8535 0.6974 0.6084; C 0.7670 0.4333 0.3976; C 0.7134 0.7055 0.6989; C 0.6258 0.4800 0.5116; C 0.7979 0.6812 0.5328; C 0.7227 0.5072 0.3877; C 0.6626 0.6877 0.6200; C 0.8488 0.5748 0.2954; C 0.6923 0.5434 0.2250; C 0.5196 0.6260 0.6921; C 0.5147 0.7661 0.6257; C 0.7446 0.5674 0.3128; C 0.5571 0.6817 0.6173; H 0.7744 0.3244 0.4754; H 0.8507 0.7251 0.7533; H 0.6394 0.3666 0.5791; H 0.9291 0.7010 0.6012; H 0.8237 0.4159 0.3521; H 0.6779 0.7161 0.7640; H 0.5690 0.5012 0.5549; H 0.8267 0.6721 0.4643; H 0.8626 0.6233 0.2464; H 0.8869 0.5874 0.3593; H 0.8772 0.5193 0.2658; H 0.7051 0.5889 0.1718; H 0.7167 0.4847 0.1997; H 0.6170 0.5399 0.2383; H 0.4439 0.6197 0.6832; H 0.5506 0.5658 0.6863; H 0.5338 0.6503 0.7609; H 0.4386 0.7607 0.6198; H 0.5316 0.7939 0.6921; H 0.5401 0.8050 0.5700"}, "gas": {"W(C8H10NO)2O2": {"search": "The learned potential OrbMol-v2 relaxed 16 shaken starts, with any groups turned, and no other isomer tried. DFT relaxed the shape that it has in the crystal's start, and the potential's lowest. They ended within 0.3 kJ/mol.", "ligand_atoms_at_bonding_distance": "W has 2 N and 4 O", "dipole_D": 10.18, "structure_Å": "W 0.061 -0.728 -0.768; O 1.509 -1.192 -1.630; O -1.268 -1.673 -1.395; O 0.470 -1.630 0.926; O -0.415 0.977 -1.615; N -1.451 0.051 0.901; N 1.362 1.008 0.218; C -3.252 0.583 2.933; C 2.939 3.143 1.001; C -3.233 1.374 1.783; C 2.954 1.951 1.728; C -2.363 -0.483 3.040; C 2.132 3.240 -0.129; C -2.317 1.070 0.784; C 2.151 0.902 1.298; C -1.466 -0.726 1.996; C 1.347 2.144 -0.498; C 0.289 -2.016 3.277; C -1.243 -3.180 1.632; C -0.402 3.354 -1.864; C 1.350 1.904 -2.978; C -0.478 -1.884 1.957; C 0.461 2.094 -1.736; H -3.957 0.794 3.739; H 3.555 3.989 1.310; H -3.920 2.212 1.658; H 3.581 1.833 2.613; H -2.365 -1.124 3.923; H 2.110 4.156 -0.722; H -2.251 1.631 -0.151; H 2.120 -0.066 1.803; H 1.058 -2.793 3.160; H 0.782 -1.068 3.542; H -0.374 -2.307 4.106; H -2.005 -3.394 2.396; H -1.730 -3.090 0.650; H -0.526 -4.014 1.598; H -1.094 3.221 -2.708; H -0.988 3.524 -0.949; H 0.211 4.248 -2.057; H 0.707 1.862 -3.869; H 2.060 2.738 -3.088; H 1.908 0.961 -2.898"}}}, "run_times": ["r²SCAN single point on a molecule, to choose its spin, in VASP (43 atoms): 73 s on 16 vCPUs (AMD EPYC).", "rev-vdW-DF2 relaxation of a crystal and its cell in VASP (344 atoms): 7,982 s on 32 vCPUs (Intel Xeon).", "single points on a crystal, up to r²SCAN+rVV10, in VASP (344 atoms): 2,284 s on 32 vCPUs (AMD EPYC).", "single points on a crystal, up to PBE0, in VASP (344 atoms): 3,374 s on 32 vCPUs (AMD EPYC).", "rev-vdW-DF2 single point on a molecule in its crystal's shape, in VASP (43 atoms): 172 s on 16 vCPUs (AMD EPYC).", "a search of a molecule's shapes, with the learned potential OrbMol-v2 (43 atoms): 47 s on 8 vCPUs (Intel Xeon).", "rev-vdW-DF2 relaxation of a molecule in VASP, 2 runs (43 atoms): 1,268 to 1,313 s each on 16 vCPUs (AMD EPYC, Intel Xeon).", "single points on a molecule, up to r²SCAN+rVV10, in VASP (43 atoms): 682 s on 16 vCPUs (AMD EPYC).", "single points on a molecule, up to PBE0, in VASP (43 atoms): 605 s on 16 vCPUs (AMD EPYC)."]}